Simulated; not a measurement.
{"material": "amorphous Zr₄₉Al₄₀Ta₁₁ oxide", "family": "amorphous high-κ oxides", "design": {"base": "Zr", "second": "Al", "second_percent": 40, "third": "Ta", "third_percent": 11, "fourth": null, "fourth_percent": 0, "nitrogen": 0}, "nominal_atomic_percent": {"Al": 14.01, "O": 64.97, "Ta": 3.85, "Zr": 17.16}, "method": "One cell of this glass, which learned potentials quenched from the melt and DFT then relaxed. One cell's values scatter about the glass's. Springs kept the hot anions from pairing. So fast a quench leaves more disorder than a real glass has, and the composition may really crystallise or unmix. VASP then calculated the cells in r²SCAN+rVV10 at one k-point, without spin. A cell counts as relaxed if no force is over 0.15 eV/Å. A learned potential proposes how the ions follow a strain or a field, and directions in which it slides are pinned. That can leave one cell's modulus a fifth too high. The moduli are Voigt's averages, an upper bound. Neighbours are counted within 1.32 times the cation's usual distance to its three nearest anions, and their means are over the cations. The mean bond length averages each kind of bond's median. The formation energy is from the elements' crystals and molecules, whose runs had their own cutoff and k-meshes, with no correction. The electrons' responses are plain r²SCAN's. The spectrum is of independent electrons on a finer mesh, with the empty bands raised by HSE06's shift. Tauc's line is fitted where α is 30,000 to 200,000 per cm, and no gap is given where it ends well below the cells' lowest transitions. The index is at 633 nm, from ε∞ in a finite field, with that spectrum's dispersion.", "check_against_measurements": {"summary": "Against measurements on dense films and bulk glasses of oxides and oxynitrides, this method's mean error, and its root-mean-square error in a change, were: density 1% low and 5% (45 cases); Young's modulus 18% low and 21% (29 cases); index 1% high and 3% (34 cases); dielectric constant κ 3% low and 37% (76 cases); Tauc gap 13% low and 23% (31 cases, and 1 with no value). Over amorphous materials of all sorts, they were 1% high and 2% for 50 bond lengths, and 1% high and 13% for 53 coordination numbers. No formation energy or thermal conductivity was compared.", "properties": {"density": {"bar": "met", "least_change_taken_as_resolved": "12%"}, "Young's modulus": {"bar": "missed, with an error in a change of 21% (23% among films), against a bar of 11% and 64% for predicting no change", "least_change_taken_as_resolved": "26%"}, "refractive index": {"bar": "missed, with an error in a change of 4.1% among films, against a bar of 3.5% and 19% for predicting no change", "least_change_taken_as_resolved": "7%"}, "dielectric constant κ": {"bar": "missed, with an error in a change of 37% (45% among films), against a bar of 15% and 90% for predicting no change", "least_change_taken_as_resolved": "57%"}, "Tauc gap": {"bar": "missed, with an error in a change of 23%, against a bar of 9% and 39% for predicting no change", "least_change_taken_as_resolved": "26%"}, "mean bond length": {"bar": "missed, with an error in a change of 2.7% among films, against a bar of 2% and 22% for predicting no change", "least_change_taken_as_resolved": "4%"}, "mean coordination number": {"bar": "missed, with an error in a change of 13% (15% among films), against a bar of 10% and 69% for predicting no change", "least_change_taken_as_resolved": "17%"}}}, "known_limit": "In the comparison with measurements, five of nine films with much La or Zr had a calculated κ of 1.6 to 1.8 times the measured one, though two of LaLuO₃ had a third too little. So a rise in κ that comes from adding either may not be real.", "atoms_in_the_cell": {"Al": 14, "O": 65, "Ta": 4, "Zr": 17}, "density_g_per_cm3": 4.987, "youngs_modulus_gpa": 120.868, "mean_coordination": 5.543, "mean_bond_length_angstrom": 2.001, "formation_energy_ev_per_atom": -3.403, "static_dielectric_constant": 16.212, "refractive_index": 1.991, "tauc_gap_ev": 5.128, "bulk_modulus_gpa": 110.938, "shear_modulus_gpa": 45.838, "electronic_dielectric_constant": 3.843, "hse06_gap_between_levels_at_gamma_ev": 5.28, "failures": [], "structure_from_the_learned_potential": {"cubic_cell_side_angstrom": 10.734, "positions_angstrom": {"Al": [[2.48, 9.312, 1.865], [3.141, 6.298, 1.411], [2.313, 1.866, 6.054], [6.063, 10.005, 3.896], [5.695, 1.374, 9.474], [8.958, 0.07, 2.757], [9.746, 3.965, 6.906], [3.309, 9.683, 9.615], [10.728, 9.609, 0.074], [6.373, 5.541, 0.901], [1.517, 2.528, 8.496], [1.487, 2.161, 0.437], [9.558, 3.948, 0.903], [10.104, 8.039, 2.059]], "O": [[2.034, 3.47, 10.041], [9.781, 8.124, 0.281], [9.067, 3.875, 2.688], [5.575, 6.436, 7.843], [9.84, 0.052, 1.112], [0.543, 4.568, 3.912], [6.031, 1.149, 6.449], [4.232, 2.846, 3.024], [6.316, 2.164, 0.214], [4.38, 0.354, 9.138], [6.046, 9.362, 7.683], [8.404, 2.912, 7.515], [7.292, 0.748, 8.953], [2.603, 6.436, 10.479], [0.813, 9.011, 1.683], [5.644, 2.866, 8.52], [10.433, 7.456, 4.629], [7.525, 6.029, 4.718], [4.535, 8.274, 9.602], [7.103, 7.168, 0.545], [5.268, 0.637, 3.055], [9.103, 9.063, 3.057], [2.795, 9.83, 7.782], [3.507, 0.816, 5.369], [6.841, 2.849, 4.271], [0.165, 9.028, 6.607], [9.726, 5.681, 6.273], [2.993, 2.748, 7.418], [9.519, 3.16, 5.287], [0.716, 6.788, 8.091], [9.628, 6.41, 2.27], [1.884, 5.59, 5.789], [7.653, 10.621, 4.293], [6.927, 10.029, 0.408], [9.701, 10.204, 9.309], [3.307, 5.338, 8.365], [4.397, 6.299, 4.268], [8.178, 7.733, 8.613], [3.041, 9.948, 3.399], [2.34, 1.243, 1.76], [8.071, 8.326, 6.159], [1.132, 1.227, 9.667], [7.968, 4.797, 0.372], [6.478, 4.583, 6.474], [2.92, 7.667, 2.483], [10.413, 5.237, 10.598], [3.703, 9.663, 0.68], [1.903, 2.447, 4.384], [0.991, 1.314, 7.055], [0.218, 2.86, 1.44], [8.333, 5.287, 8.514], [7.933, 1.331, 2.063], [5.757, 4.994, 9.99], [2.423, 8.014, 5.421], [8.886, 0.11, 6.577], [2.68, 4.923, 2.265], [4.213, 3.974, 5.377], [8.983, 2.701, 10.359], [0.419, 3.857, 7.977], [4.805, 6.533, 0.886], [5.026, 9.29, 5.198], [5.569, 8.654, 2.852], [10.117, 0.701, 3.945], [6.157, 4.552, 2.35], [1.499, 9.42, 9.86]], "Ta": [[4.505, 6.388, 9.445], [0.787, 7.02, 6.212], [3.804, 8.108, 4.218], [3.376, 1.201, 3.373]], "Zr": [[1.268, 5.303, 9.386], [9.394, 9.357, 5.126], [7.938, 9.673, 7.996], [8.317, 0.808, 0.022], [0.787, 10.301, 8.086], [7.535, 6.436, 6.957], [2.588, 4.547, 4.143], [7.47, 3.625, 9.282], [4.642, 10.488, 6.96], [8.762, 6.619, 10.221], [5.972, 4.755, 4.447], [6.231, 2.432, 2.338], [4.616, 4.126, 7.327], [7.79, 1.755, 5.861], [10.547, 2.66, 3.516], [9.447, 5.525, 4.0], [5.636, 8.683, 0.83]]}}, "structure_relaxed_by_dft": {"cubic_cell_side_angstrom": 10.713, "positions_angstrom": {"Al": [[2.474, 9.305, 1.87], [3.122, 6.289, 1.41], [2.313, 1.871, 6.039], [6.061, 9.977, 3.886], [5.677, 1.377, 9.458], [8.951, 0.074, 2.748], [9.718, 3.961, 6.903], [3.295, 9.666, 9.598], [10.71, 9.588, 0.084], [6.357, 5.528, 0.889], [1.517, 2.52, 8.477], [1.484, 2.144, 0.44], [9.541, 3.945, 0.906], [10.088, 8.009, 2.062]], "O": [[2.027, 3.454, 10.029], [9.749, 8.116, 0.287], [9.049, 3.865, 2.686], [5.536, 6.407, 7.803], [9.846, 0.066, 1.12], [0.546, 4.555, 3.923], [6.021, 1.153, 6.446], [4.221, 2.844, 2.989], [6.309, 2.17, 0.209], [4.366, 0.353, 9.128], [6.025, 9.329, 7.671], [8.393, 2.892, 7.504], [7.271, 0.747, 8.942], [2.584, 6.445, 10.461], [0.81, 8.986, 1.691], [5.63, 2.863, 8.508], [10.421, 7.433, 4.606], [7.5, 6.025, 4.701], [4.521, 8.264, 9.575], [7.082, 7.156, 0.522], [5.263, 0.627, 3.042], [9.082, 9.044, 3.043], [2.779, 9.82, 7.768], [3.503, 0.816, 5.353], [6.824, 2.84, 4.255], [0.177, 9.005, 6.586], [9.707, 5.676, 6.261], [2.994, 2.739, 7.411], [9.483, 3.174, 5.27], [0.688, 6.783, 8.092], [9.603, 6.383, 2.257], [1.897, 5.582, 5.795], [7.641, 10.605, 4.287], [6.924, 10.013, 0.433], [9.676, 10.184, 9.301], [3.282, 5.319, 8.359], [4.361, 6.259, 4.24], [8.156, 7.723, 8.595], [3.036, 9.921, 3.411], [2.322, 1.209, 1.752], [8.063, 8.313, 6.143], [1.134, 1.214, 9.643], [7.954, 4.791, 0.37], [6.475, 4.567, 6.456], [2.909, 7.656, 2.482], [10.394, 5.226, 10.582], [3.698, 9.641, 0.684], [1.907, 2.439, 4.37], [0.985, 1.326, 7.035], [0.222, 2.856, 1.441], [8.333, 5.27, 8.483], [7.935, 1.332, 2.058], [5.75, 4.99, 9.954], [2.425, 8.0, 5.431], [8.893, 0.117, 6.568], [2.642, 4.908, 2.242], [4.208, 3.941, 5.364], [8.977, 2.702, 10.339], [0.421, 3.852, 7.96], [4.784, 6.51, 0.88], [5.023, 9.274, 5.189], [5.559, 8.624, 2.852], [10.1, 0.695, 3.957], [6.147, 4.543, 2.336], [1.491, 9.398, 9.845]], "Ta": [[4.481, 6.379, 9.433], [0.781, 7.011, 6.21], [3.8, 8.091, 4.211], [3.374, 1.197, 3.368]], "Zr": [[1.271, 5.29, 9.365], [9.391, 9.345, 5.107], [7.92, 9.659, 7.972], [8.317, 0.806, 0.018], [0.774, 10.296, 8.072], [7.512, 6.435, 6.943], [2.591, 4.56, 4.137], [7.459, 3.612, 9.259], [4.631, 10.468, 6.948], [8.758, 6.6, 10.195], [5.956, 4.74, 4.432], [6.224, 2.423, 2.318], [4.612, 4.129, 7.316], [7.786, 1.757, 5.834], [10.537, 2.654, 3.505], [9.42, 5.511, 3.999], [5.629, 8.665, 0.828]]}}, "run_times": ["melt and quench on the learned potential PET-MAD-S 1.6 (with VASP's single points, to correct its pressure), 6 runs (100 to 102 atoms): 6,458 to 7,736 s each on 4 vCPUs (AMD EPYC).", "r²SCAN+rVV10 relaxation in VASP, 6 runs (100 to 102 atoms): 340 to 613 s each on 16 vCPUs (AMD EPYC).", "r²SCAN response to a field in VASP, 4 runs (100 atoms): 1,298 to 2,532 s each on 16 vCPUs (AMD EPYC, Intel Xeon).", "r²SCAN+rVV10 force constants in VASP, 4 runs (100 atoms): 421 to 765 s each on 16 vCPUs (AMD EPYC, Intel Xeon).", "r²SCAN+rVV10 elastic constants in VASP, 5 runs (100 atoms): 633 to 1,520 s each on 16 vCPUs (AMD EPYC, Intel Xeon).", "HSE06 levels in VASP, 4 runs (100 atoms): 234 to 280 s each on 16 vCPUs (AMD EPYC).", "r²SCAN optical spectrum in VASP, 4 runs (100 atoms): 680 to 1,077 s each on 16 vCPUs (AMD EPYC).", "r²SCAN+rVV10 elastic constants in VASP, with no result: 881 s on 16 vCPUs (AMD EPYC)."]}